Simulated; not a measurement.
{"formula": "Ca2AlRhO6", "space_group": "C2/m", "property": "Bader charges", "method": {"name": "r²SCAN, with Bader's analysis of the density", "program": "our DFT code", "known_error": "In our tests on over 100 crystals, our DFT code's and VASP's mean charges of an element differed by 0.01 e in the median, and by about 0.3 e at most, in perchlorates, where our DFT code's match a calculation with all the electrons."}, "notes": ["A Bader charge is not an oxidation state: in a salt it's usually smaller, and in an alloy it also counts how the atoms share the space.", "Our own script averages the atoms' charges, and gives any maximum of the density on a bond between two like atoms of a non-metal or metalloid to those atoms.", "Electrons between the atoms, as in an electride, count as an atom's unless the density has a maximum there.", "The remaining notes are on the crystal's structure and ground state.", "Without a U, r²SCAN can turn an insulating oxide or halide with moments into a metal.", "r²SCAN can give a metal moments that are too large, or that the real one lacks, and can choose the wrong order."], "caution": "The crystal's structure or ground state is in some doubt; see the notes after the results.", "values": {"mean_charges_e": {"Ca": 1.61, "Al": 2.6, "Rh": 1.82, "O": -1.27}, "mean_basin_volumes_Å3": {"Ca": 11.2, "Al": 3.1, "Rh": 9.8, "O": 11.9}}, "structure": {"cell": {"a": 9.208, "b": 5.317, "c": 5.376, "beta": 125.7}, "sites": [["Ca", "4i", 0.2507, 0, 0.7602], ["Al", "2a", 0, 0, 0], ["Rh", "2d", 0, 0.5, 0.5], ["O", "4i", 0.2455, 0, 0.3264], ["O", "8j", 0.0439, 0.246, 0.7981]], "relaxed_in": "r²SCAN", "starting_structure": "a calculated one from the Alexandria database"}, "ground_state": {"method": "r²SCAN", "program": "our DFT code", "energy_above_hull_meV_per_atom": 36, "magnetic_order": "ferromagnetic"}, "notes_on_the_results": {"notes": ["The remaining notes are on the crystal's structure and ground state.", "The ground state leaves out spin–orbit coupling, which is strong on Rh, and can change or remove the moments, and with them the order and any gap."]}, "run_times": {"this_property": ["Our DFT code, r²SCAN single point with Bader charges (10 atoms, 10×10×10 k-mesh, spin-polarised): 43 s on 16 vCPUs (AMD EPYC)."]}}